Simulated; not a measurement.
{"formula": "SrLuCuSe3", "space_group": "Cmcm", "property": "surface energy and band edges", "of": {"face": "(1 3 0)", "termination": "Cu, with SrSe at 0.51 Å beneath it as cut"}, "method": {"name": "r²SCAN on a slab, with HSE06 for the band edges that are marked so", "program": "dft", "known_error": "In our tests on ten faces, ionisation energies were on average 0.4 eV off in HSE06 and 0.8 in r²SCAN, and up to 1.1 and 1.7 too low (MgO), and seven faces' affinities 0.3 and 0.4 eV off on average, and up to 0.9 and 1.2; the surface energy is untested."}, "notes": ["The cut breaks 6.3 Sr–Se (3.11 to 3.19 Å), 4.2 Lu–Se (2.82 Å) and 2.1 Cu–Se (2.48 Å) bonds per nm², for the two new faces together.", "The slab is bare and stoichiometric. A learned potential (PET-OMat) chose its cut and starting positions, from which r²SCAN relaxed it, with its middle held. A reconstruction may have been missed.", "The remaining notes are on the crystal's structure and ground state.", "r²SCAN puts Cu's and Ag's filled d levels too high, so such a compound's gap is typically 0.6 to 1.1 eV too narrow, and can close."], "structure": {"cell": {"a": 4.045, "b": 13.523, "c": 10.428}, "sites": [["Sr", "4c", 0, 0.2486, 0.25], ["Lu", "4a", 0, 0, 0], ["Cu", "4c", 0, 0.5288, 0.25], ["Se", "4c", 0, 0.923, 0.25], ["Se", "8f", 0, 0.3633, 0.563]], "relaxed_in": "r²SCAN", "starting_structure": "a calculated one from the Materials Project", "slab": {"atoms": 72, "thickness_A": 18.1, "surface_cell": {"a": 9.08, "b": 10.43, "gamma": 90.0}}}, "values": {"surface_energy_J_per_m2": 0.5, "ionisation_energy_eV": 4.13, "electron_affinity_eV": 2.76, "ionisation_energy_hse06_eV": 4.59, "electron_affinity_hse06_eV": 2.64, "gap_at_face_eV": 1.37, "tensile_surface_stress_averaged_over_directions_N_per_m": 0.9, "outer_atoms_move_out_from_slab_middle_A": {"Cu": -0.49}}, "ground_state": {"method": "r²SCAN", "program": "dft", "energy_above_hull_meV_per_atom": 0, "magnetic_order": "none"}, "run_times": {"this_property": ["The learned potential PET-OMat, first guess at the structure, which DFT may not use (12 atoms): 10 s on 4 vCPUs (AMD EPYC).", "The learned potential PET-OMat, screening and relaxations of candidate slabs, 3 runs (at most 128 atoms): from 41 s (1 face) to 3.4 min (13 faces) on 16 vCPUs, summing to 5.0 min.", "r²SCAN relaxation in a fixed cell, 6 runs (cell with vacuum): from 21 s (24 atoms, 8 k-points, 6 steps) to 66 s (72 atoms, 4 k-points, 6 steps) on 16 vCPUs (AMD EPYC), summing to 3.7 min.", "r²SCAN single point, 6 runs (cell with vacuum): from 19 s (48 atoms, 4 k-points) to 54 s (60 atoms, 14 k-points) on 16 vCPUs (AMD EPYC), summing to 3.3 min.", "r²SCAN single point, 7 runs: from 23 s (12 atoms, 126 k-points) to 99 s (24 atoms, 10 k-points, cell with vacuum) on 4 vCPUs, summing to 5.8 min.", "r²SCAN single point with band energies, 3 runs (cell with vacuum): from 86 s (48 atoms, 10 k-points, bands at 21 k-points) to 1.9 min (60 atoms, 14 k-points, bands at 21 k-points) on 16 vCPUs (AMD EPYC), summing to 5.0 min.", "r²SCAN single point with band energies, 2 runs (12 atoms, bands at 1 k-point): 18 s (24 k-points) and 27 s (81 k-points) on 4 vCPUs (Intel Xeon).", "HSE06 single point with band energies (12 atoms, 81 k-points, bands at 1 k-point): 27 s on 16 vCPUs (AMD EPYC).", "HSE06 single point, 3 runs (cell with vacuum): from 34 s (24 atoms, 3 k-points) to 2.0 min (48 atoms, 4 k-points) on 16 vCPUs (AMD EPYC), summing to 3.9 min.", "Together these used 6.1 vCPU-hours.", "These runs were for 3 cuts of its faces together."]}}